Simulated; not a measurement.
{"formula": "VP4", "space_group": "C2/c", "property": "electric field gradients and quadrupole couplings", "method": {"name": "r²SCAN", "program": "dft", "known_error": "In our tests on 74 crystals, none a known magnet or with a U, 83 quadrupole couplings lay typically 10% from the measured ones, but small ones can be far off, and in four salts with nearly degenerate d orbitals Fe's Mössbauer splittings were mostly 1.6 to 3 times too large."}, "notes": ["The gradients are for atoms at rest. Vzz is the tensor's principal value of largest size. A coupling is the size of eQVzz/h, for the isotope's tabulated quadrupole moment Q (Stone, IAEA, INDC(NDS)-0833, 2021). A site's number counts its element's sites in the structure's order.", "The gradients are those of the magnetic state, whose order, uneven filling of the orbitals or slight distortion can give a site a gradient or an asymmetry that the structure's symmetry forbids. Where it makes a site's atoms differ, the largest is given. An NQR line leaves out the hyperfine field of that order, which would split it.", "The remaining notes are on the crystal's structure and ground state.", "r²SCAN can choose the wrong magnetic order, or give one to a crystal that really has none."], "caution": "Some of these results are doubtful; see the notes after them.", "values": {"sites": {"V": {"Vzz_1e21_V_per_m2": 1.55, "asymmetry": 0.8, "Vzz_axis": "at 59° to its shortest bond (to P)", "isotope": "51V", "quadrupole_coupling_size_MHz": 1.95, "highest_NQR_line_MHz": 0.388}, "P1": {"Vzz_1e21_V_per_m2": -9.56, "asymmetry": 0.85}, "P2": {"Vzz_1e21_V_per_m2": -7.39, "asymmetry": 0.16}}}, "structure": {"cell": {"a": 5.308, "b": 11.088, "c": 6.073, "beta": 112.02}, "sites": [["V", "4e", 0, 0.0677, 0.25], ["P", "8f", 0.2227, 0.4111, 0.3227], ["P", "8f", 0.223, 0.2705, 0.8136]], "relaxed_in": "r²SCAN", "starting_structure": "a measured one from the Crystallography Open Database"}, "ground_state": {"method": "r²SCAN", "program": "dft", "energy_above_hull_meV_per_atom": 0, "magnetic_order": "antiferromagnetic"}, "notes_on_the_results": {"notes": ["By Löwdin's projections, V's d orbitals hold 4.01 electrons, and dxy + dx²−y² − (dxz + dyz)/2 − dz² is +0.03, with z along the axis of Vzz. These counts move charge from anions to cations, so they compare only between sites with like neighbours, and to about 0.03 electron. A positive imbalance makes Vzz more positive, but uneven p orbitals, which aren't counted, often outweigh it.", "Where the asymmetry is near 1, Vzz's sign and axis say little.", "The remaining notes are on the crystal's structure and ground state.", "Calculated moments can open a gap as narrow as this crystal's in one that is really a metal, as r²SCAN's do in TaSe₂, though a real gap may also be wider."]}, "run_times": {"this_property": ["r²SCAN single point with electric field gradients (20 atoms, 120 k-points, spin-polarised): 20 s on 16 vCPUs (AMD EPYC).", "r²SCAN single point (20 atoms, 120 k-points, spin-polarised): 22 s on 16 vCPUs (AMD EPYC).", "Together these used 11 vCPU-minutes."]}}